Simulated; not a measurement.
{"material": "amorphous Ba₀.₉Ti₀.₁O₁.₁ on GaN", "family": "amorphous insulators on GaN and silicon carbide", "design": {"channel": "GaN", "host": "Ba", "guest": "Ti", "share": 0.1, "nitrogen": 0}, "what": "one cell of amorphous Ba₀.₉Ti₀.₁O₁.₁", "formula": "Ba39Ti4O47", "method": "Quenched from the melt with the learned potential PET-MAD, which also gave the vibrations, and relaxed with its cell in r²SCAN (our DFT code). The gap with vibrations is from one snapshot, so its difference from the gap at rest is noisy. A gap is at Γ. It passes over one filled level for every 20 anions, and up to as many empty ones that are spread over fewer than ten atoms. Our DFT code is version 0.2.0, and VASP is version 6.6.1, in our patched build r10. PET-MAD gives forces in two ways, as the gradient of its energy and by a quicker direct prediction, which needn't agree with it. This cell was quenched with the gradient, and the glasses in the method's own check against measurements with the direct forces. The optical permittivity is from r²SCAN in VASP.", "check_against_measurements": {"summary": "Barriers for holes were compared with 18 photoemission values from three groups, mostly of simple oxides on GaN. A change of insulator within one group's values was 0.63 eV off, against 1.03 eV for predicting no change, but among the metal oxides alone it was hardly better than predicting no change. Barriers for electrons failed the same check (1.6 eV off, no better than no change), and oxynitrides, the interface's own dipole and the other properties are unchecked.", "properties": {"barrier for holes": {"bar": "missed, with an error in a change of 0.63 eV, where 0.5 was allowed and predicting no change gives 1.03", "least_change_taken_as_resolved": "0.65 eV"}}, "failed": {"barrier for electrons": "an error in a change of 1.63 eV, against a bar of 0.50 and 1.60 for predicting no change"}}, "known_limit": "Against 12 measured cases on GaN and SiC, ten of this method's conduction edges were within about 0.8 eV, as often high as low. MgO's was about 3 eV too low, and that of an oxide of Al and Ti 1.5 eV too high. So a change in the barrier for electrons between insulators was no better than predicting none.", "caveats": ["By our own rule, a cell is partly crystallised if its cations' strongest Bragg peak is over half a perfect crystal's. Glassy ones have 0.15 to 0.4 of it, and some lie between.", "The hybrid's gaps of these glasses can miss those of real films by about 2 eV either way. Silica's is 9.9 eV against a measured 8.9 (Afanas'ev and Stesmans, 2000), and MgO's barriers on GaN are 2.3 eV for holes and 0.1 for electrons, against a measured 1.2 and 2.8 (Supardan and colleagues, 2019)."], "quench_ps": 13.8, "partly_crystallised": false, "density_g_cm3": 5.156, "optical_permittivity_zz": 3.673, "gap_ev": {"r2scan": 2.813, "hse06": 3.704, "dielectric_dependent_pbe0": 4.606, "dielectric_dependent_pbe0_with_vibrations": 4.38}, "cations": {"Ba": {"anions_around": 5.103, "median_bond_angstrom": 2.65}, "Ti": {"anions_around": 4.0, "median_bond_angstrom": 1.832}}, "largest_force_left_ev_angstrom": 0.123, "structure_from_learned_potential": {"lattice_angstrom": [[12.978, 0.0, 0.0], [0.0, 12.978, 0.0], [0.0, 0.0, 12.978]], "sites_fractional": [["Ba", 0.9987, 0.5931, 0.1381], ["Ba", 0.4014, 0.1282, 0.5784], ["Ba", 0.8902, 0.1768, 0.2433], ["O", 0.5834, 0.1543, 0.465], ["Ba", 0.6099, 0.1049, 0.8516], ["Ba", 0.8947, 0.7077, 0.403], ["O", 0.0627, 0.1128, 0.324], ["O", 0.3594, 0.7787, 0.2895], ["Ba", 0.1487, 0.4285, 0.343], ["Ba", 0.201, 0.6921, 0.3993], ["Ba", 0.1934, 0.7445, 0.9602], ["Ba", 0.5985, 0.312, 0.6099], ["O", 0.2575, 0.3247, 0.221], ["O", 0.7836, 0.0525, 0.7677], ["Ba", 0.8889, 0.0707, 0.9722], ["Ba", 0.4344, 0.8226, 0.6766], ["O", 0.3081, 0.5181, 0.4245], ["Ba", 0.26, 0.0094, 0.9194], ["O", 0.3956, 0.8718, 0.9808], ["O", 0.02, 0.7592, 0.0419], ["O", 0.12, 0.9766, 0.7744], ["Ti", 0.5215, 0.8102, 0.9642], ["Ba", 0.7097, 0.8654, 0.7785], ["Ti", 0.831, 0.1812, 0.7332], ["O", 0.5964, 0.9188, 0.6292], ["Ba", 0.6119, 0.2949, 0.1111], ["Ba", 0.2277, 0.4286, 0.0543], ["O", 0.5845, 0.4903, 0.693], ["O", 0.1712, 0.5693, 0.2216], ["Ba", 0.027, 0.2089, 0.4991], ["O", 0.417, 0.0188, 0.3848], ["Ba", 0.3815, 0.6114, 0.1892], ["Ba", 0.0345, 0.7641, 0.6513], ["O", 0.4164, 0.32, 0.5169], ["Ba", 0.6764, 0.6458, 0.6272], ["O", 0.2088, 0.8615, 0.582], ["O", 0.7065, 0.1483, 0.0133], ["Ba", 0.4202, 0.3168, 0.3184], ["O", 0.7956, 0.5458, 0.9641], ["O", 0.3062, 0.5991, 0.006], ["O", 0.1087, 0.3469, 0.6354], ["O", 0.5414, 0.7188, 0.0683], ["Ba", 0.4415, 0.5649, 0.8738], ["Ba", 0.9079, 0.6847, 0.8969], ["O", 0.856, 0.0024, 0.1523], ["O", 0.2361, 0.1979, 0.9372], ["O", 0.3312, 0.9924, 0.7229], ["Ti", 0.5411, 0.0792, 0.3543], ["Ti", 0.2057, 0.9752, 0.6642], ["Ba", 0.4926, 0.526, 0.4597], ["O", 0.8516, 0.1798, 0.5949], ["Ba", 0.1168, 0.4874, 0.8081], ["Ba", 0.1619, 0.1691, 0.1445], ["O", 0.8365, 0.6106, 0.2514], ["O", 0.7226, 0.2615, 0.7646], ["O", 0.5314, 0.4079, 0.9638], ["O", 0.9537, 0.3651, 0.405], ["O", 0.0575, 0.8249, 0.3535], ["O", 0.6217, 0.9101, 0.9597], ["Ba", 0.177, 0.9746, 0.397], ["Ba", 0.7182, 0.0287, 0.5364], ["O", 0.2043, 0.9736, 0.1176], ["O", 0.4926, 0.2051, 0.7307], ["Ba", 0.9442, 0.468, 0.5693], ["Ba", 0.1201, 0.2017, 0.7712], ["Ba", 0.6877, 0.5769, 0.1227], ["Ba", 0.7823, 0.4428, 0.3373], ["O", 0.3017, 0.4411, 0.8033], ["Ba", 0.8966, 0.3535, 0.998], ["O", 0.5323, 0.7507, 0.8353], ["O", 0.0527, 0.4666, 0.9893], ["O", 0.0891, 0.6728, 0.8075], ["Ba", 0.3962, 0.2917, 0.8707], ["O", 0.6358, 0.9765, 0.3483], ["O", 0.5347, 0.1433, 0.2303], ["Ba", 0.285, 0.4266, 0.6016], ["O", 0.981, 0.1982, 0.0834], ["O", 0.0406, 0.6198, 0.5119], ["Ba", 0.6822, 0.4359, 0.8497], ["O", 0.9355, 0.2173, 0.8202], ["Ba", 0.374, 0.9297, 0.1759], ["O", 0.7821, 0.5616, 0.4983], ["Ba", 0.0221, 0.8994, 0.1778], ["O", 0.7788, 0.3656, 0.1559], ["O", 0.5384, 0.4725, 0.2695], ["Ba", 0.5097, 0.8249, 0.4007], ["O", 0.1847, 0.0877, 0.5812], ["O", 0.8416, 0.7446, 0.717], ["Ba", 0.6738, 0.9921, 0.1367], ["O", 0.5008, 0.7013, 0.5372]]}, "structure_after_r2scan": {"lattice_angstrom": [[11.996, -0.119, -0.582], [-0.119, 12.795, -0.893], [-0.582, -0.893, 13.309]], "sites_fractional": [["Ba", 0.9582, 0.5698, 0.1713], ["Ba", 0.4176, 0.1408, 0.5575], ["Ba", 0.9134, 0.2282, 0.244], ["O", 0.6061, 0.1342, 0.4799], ["Ba", 0.5575, 0.1113, 0.8099], ["Ba", 0.8843, 0.7995, 0.3903], ["O", 0.0997, 0.119, 0.3118], ["O", 0.3691, 0.72, 0.3016], ["Ba", 0.1915, 0.3661, 0.3529], ["Ba", 0.1853, 0.6819, 0.3998], ["Ba", 0.0922, 0.7132, 0.9744], ["Ba", 0.6866, 0.3387, 0.5786], ["O", 0.331, 0.3003, 0.1782], ["O", 0.7972, 0.1056, 0.7985], ["Ba", 0.0031, 0.0836, 0.9278], ["Ba", 0.449, 0.8209, 0.6586], ["O", 0.2505, 0.5229, 0.4897], ["Ba", 0.2807, 0.9543, 0.8981], ["O", 0.3954, 0.7723, 0.8447], ["O", 0.8988, 0.7269, 0.0512], ["O", 0.1215, 0.9596, 0.7448], ["Ti", 0.5221, 0.8143, 0.9255], ["Ba", 0.761, 0.9062, 0.836], ["Ti", 0.8536, 0.2197, 0.753], ["O", 0.6011, 0.9546, 0.6925], ["Ba", 0.63, 0.4149, 0.1377], ["Ba", 0.1415, 0.3761, 0.0501], ["O", 0.5569, 0.4889, 0.6646], ["O", 0.1485, 0.5026, 0.2301], ["Ba", 0.0275, 0.2006, 0.5098], ["O", 0.4727, 0.9898, 0.3232], ["Ba", 0.3479, 0.5424, 0.1939], ["Ba", 0.0282, 0.767, 0.6626], ["O", 0.3889, 0.3043, 0.4731], ["Ba", 0.7096, 0.6517, 0.6459], ["O", 0.2293, 0.8485, 0.5637], ["O", 0.6124, 0.2393, 0.0025], ["Ba", 0.4881, 0.2614, 0.3145], ["O", 0.72, 0.5015, 0.991], ["O", 0.2645, 0.6575, 0.0634], ["O", 0.1321, 0.3393, 0.6352], ["O", 0.509, 0.7883, 0.0545], ["Ba", 0.359, 0.5824, 0.9203], ["Ba", 0.8373, 0.5981, 0.8897], ["O", 0.8436, 0.0081, 0.0226], ["O", 0.2386, 0.1447, 0.951], ["O", 0.3472, 0.0084, 0.7174], ["Ti", 0.6146, 0.0458, 0.3618], ["Ti", 0.2146, 0.9709, 0.6452], ["Ba", 0.4711, 0.5276, 0.4764], ["O", 0.8547, 0.1918, 0.6173], ["Ba", 0.0555, 0.4405, 0.7988], ["Ba", 0.2019, 0.1283, 0.1471], ["O", 0.7509, 0.6693, 0.2766], ["O", 0.7614, 0.3313, 0.7784], ["O", 0.4643, 0.4829, 0.0355], ["O", 0.9847, 0.3505, 0.4029], ["O", 0.0574, 0.8356, 0.3074], ["O", 0.5357, 0.957, 0.9269], ["Ba", 0.1987, 0.9707, 0.3787], ["Ba", 0.7533, 0.9933, 0.593], ["O", 0.1572, 0.9202, 0.0527], ["O", 0.4374, 0.2548, 0.7336], ["Ba", 0.0187, 0.4952, 0.549], ["Ba", 0.2177, 0.2127, 0.7706], ["Ba", 0.6907, 0.6862, 0.0917], ["Ba", 0.7934, 0.5018, 0.3686], ["O", 0.2469, 0.4017, 0.8769], ["Ba", 0.8371, 0.3298, 0.9897], ["O", 0.6452, 0.746, 0.8811], ["O", 0.9867, 0.4919, 0.9837], ["O", 0.024, 0.637, 0.7898], ["Ba", 0.3986, 0.2865, 0.9969], ["O", 0.7081, 0.9407, 0.3921], ["O", 0.6628, 0.1259, 0.2686], ["Ba", 0.33, 0.4133, 0.6354], ["O", 0.0274, 0.2204, 0.0879], ["O", 0.9869, 0.6621, 0.4683], ["Ba", 0.5768, 0.4138, 0.8334], ["O", 0.9885, 0.2482, 0.8292], ["Ba", 0.3415, 0.8302, 0.1609], ["O", 0.8009, 0.4942, 0.5601], ["Ba", 0.9712, 0.9097, 0.1423], ["O", 0.8401, 0.3981, 0.1837], ["O", 0.5827, 0.4382, 0.3358], ["Ba", 0.5689, 0.7734, 0.3619], ["O", 0.1888, 0.0737, 0.5633], ["O", 0.8382, 0.8289, 0.6692], ["Ba", 0.6601, 0.0694, 0.0774], ["O", 0.5621, 0.7086, 0.5264]]}, "run_times": ["r²SCAN and HSE06 on the channel's crystal in our DFT code (4 atoms): 11 s on 16 vCPUs (Intel Xeon).", "melt and quench of the insulator on the channel with PET-MAD, 10 runs (274 atoms): 467 to 1,248 s each on 16 vCPUs (AMD EPYC, Intel Xeon).", "r²SCAN relaxation of the stack in our DFT code, 10 runs (364 atoms): 700 to 2,162 s each on 16 vCPUs (Intel Xeon).", "melt, quench and vibrations of the glass with PET-MAD, on its energy's gradient, 6 runs (90 atoms): 3,098 to 3,231 s each on 4 vCPUs (AMD EPYC).", "r²SCAN relaxation of the glass in our DFT code, 6 runs (90 atoms): 331 to 1,388 s each on 16 vCPUs (AMD EPYC, Intel Xeon).", "levels of the glass in our DFT code, once with HSE06 and twice with dielectric-dependent PBE0, 6 runs (90 atoms): 268 to 1,055 s each on 16 vCPUs (AMD EPYC, Intel Xeon)."]}